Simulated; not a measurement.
{"formula": "Rb2AuO2", "space_group": "I4/mmm", "property": "band gap", "method": {"name": "HSE06, without phonons or spin–orbit coupling, but for the values that name the coupling", "program": "dft", "known_error": "We have no test on such magnets, and in our tests on 44 magnetic insulators of 3d metals HSE06 missed the measured gap by 0.7 eV on average."}, "notes": ["Whether the gap is direct is judged in the zone of the magnetic cell, which is twice as large as the crystal's primitive cell and folds its bands.", "That is with the moments along c, and is only an estimate, since a magnet's band edges may be other states in the two methods.", "The remaining notes are on the crystal's structure and ground state.", "r²SCAN+rVV10 can choose the wrong magnetic order, or give one to a crystal that really has none."], "caution": "The crystal's structure or ground state is in some doubt; see the notes after the results.", "structure": {"cell": {"a": 4.106, "c": 13.684}, "sites": [["Rb", "4e", 0, 0, 0.3451], ["Au", "2a", 0, 0, 0], ["O", "4e", 0, 0, 0.14]], "relaxed_in": "r²SCAN+rVV10", "starting_structure": "a calculated one from the Alexandria database"}, "values": {"band_gap_eV": 1.59, "gap_type": "indirect", "least_direct_gap_eV": 1.64, "band_gap_with_spin_orbit_eV": 1.62, "sizes_of_the_largest_moments_within_atomic_spheres_μB": {"O": 0.34, "Au": 0.24}}, "ground_state": {"method": "r²SCAN+rVV10", "program": "dft", "energy_above_hull_meV_per_atom": 37, "band_gap_eV": 0.31, "band_gap_with_spin_orbit_eV": 0.35, "magnetic_order": "antiferromagnetic"}, "notes_on_the_results": {"notes": ["The gap with spin–orbit coupling is HSE06's, plus the 0.03 eV that the coupling adds to the gap in r²SCAN+rVV10 on this structure.", "The coupling changes the ground state's gap by at most a third, and on average narrows its direct gaps by under a third of the least one, so the bands are taken not to be inverted by it.", "The remaining notes are on the crystal's structure and ground state.", "In its magnetic order, a distortion strains the crystal by up to 2.3%, which is averaged out in the structure that is given."]}, "run_times": {"this_property": ["HSE06 single point with band energies (10 atoms, 36 k-points, bands at 4 k-points, spin-polarised): 43 s on 16 vCPUs (Intel Xeon)."]}}